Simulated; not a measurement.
{"formula": "ScSI", "space_group": "Pmmn", "property": "the band gap in LAK, TASK, mTASK or HLE17, semilocal stand-ins for a hybrid", "method": {"name": "a meta-GGA made for gaps, starting from the crystal as relaxed in r²SCAN+rVV10", "program": "VASP 6.6.1", "settings": {"functional": "TASK"}, "run_in": "TASK", "in_general": "Each meta-GGA is self-consistent on the ground state's structure and magnetic order, without spin–orbit coupling. Against measured gaps, our mean signed errors for s–p semiconductors and for insulators over 4.5 eV were: TASK +0.1 and −0.5 eV, mTASK +0.4 and +0.5, LAK −0.2 and −2.4, HLE17 −0.3 and −1.7, and r²SCAN −0.6 and −2.5. All were low for oxides with empty d shells, and TASK averaged −0.7 in oxides and fluorides. VASP gives the levels, and our own scripts find the band edges. Any check in GPAW calls Libxc through a wrapper of our own for LAK and HLE17, and makes some of its PAW files afresh."}, "values": {"band_gap_in_TASK_in_eV": 2.47, "excess_of_the_least_direct_gap_over_the_band_gap_in_TASK_in_eV": 0.03}, "structure": {"origin_choice": 2, "cell": {"a": 3.901, "b": 5.07, "c": 8.939}, "sites": [["Sc", "2a", 0.25, 0.25, 0.1122], ["S", "2b", 0.25, 0.75, 0.0767], ["I", "2b", 0.25, 0.75, 0.6512]], "relaxed_in": "r²SCAN+rVV10", "starting_structure": "a calculated one, made by putting other elements into a structure from the Materials Project or the Crystallography Open Database and relaxing it with the learned potential PET-OMat"}, "notes_on_the_results": {"notes": ["Band gap in TASK, by VASP, on the structure that r²SCAN+rVV10 gave: 2.47 eV, indirect, from Γ to a point near k = (0.2, 0, 0.5). The least direct gap is 2.50 eV, at Γ. Here k is in the reciprocal axes of the conventional cell.", "Band gap in r²SCAN+rVV10 itself, by our DFT code in the ground state: 1.99 eV, indirect, from Γ to a point near k = (0.17, 0, 0.5)."]}, "run_times": {"this_calculation": ["VASP, TASK ground state and band-edge search (6 atoms, 60 k-points): 1.7 min on 16 vCPUs (Intel Xeon)."]}}